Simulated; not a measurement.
{"material": "amorphous Hf₄₃Al₃₁Y₁₅La₁₁ oxynitride with 24% N", "family": "amorphous high-κ oxides", "design": {"base": "Hf", "second": "Y", "second_percent": 15, "third": "Al", "third_percent": 31, "fourth": "La", "fourth_percent": 11, "nitrogen": 24}, "nominal_atomic_percent": {"Al": 12.25, "Hf": 16.99, "La": 4.35, "N": 14.52, "O": 45.98, "Y": 5.93}, "method": "One cell of this glass, which learned potentials quenched from the melt and DFT then relaxed. One cell's values scatter about the glass's. Springs kept the hot anions from pairing. So fast a quench leaves more disorder than a real glass has, and the composition may really crystallise or unmix. VASP then calculated the cells in r²SCAN+rVV10 at one k-point, without spin. A cell counts as relaxed if no force is over 0.15 eV/Å. A learned potential proposes how the ions follow a strain or a field, and directions in which it slides are pinned. That can leave one cell's modulus a fifth too high. The moduli are Voigt's averages, an upper bound. Neighbours are counted within 1.32 times the cation's usual distance to its three nearest anions, and their means are over the cations. The mean bond length averages each kind of bond's median. The formation energy is from the elements' crystals and molecules, whose runs had their own cutoff and k-meshes, with no correction. The electrons' responses are plain r²SCAN's. The spectrum is of independent electrons on a finer mesh, with the empty bands raised by HSE06's shift. Tauc's line is fitted where α is 30,000 to 200,000 per cm, and no gap is given where it ends well below the cells' lowest transitions. The index is at 633 nm, from ε∞ in a finite field, with that spectrum's dispersion.", "check_against_measurements": {"summary": "Against measurements on dense films and bulk glasses of oxides and oxynitrides, this method's mean error, and its root-mean-square error in a change, were: density 1% low and 5% (45 cases); Young's modulus 18% low and 21% (29 cases); index 1% high and 3% (34 cases); dielectric constant κ 3% low and 37% (76 cases); Tauc gap 13% low and 23% (31 cases, and 1 with no value). Over amorphous materials of all sorts, they were 1% high and 2% for 50 bond lengths, and 1% high and 13% for 53 coordination numbers. No formation energy or thermal conductivity was compared.", "properties": {"density": {"bar": "met", "least_change_taken_as_resolved": "12%"}, "Young's modulus": {"bar": "missed, with an error in a change of 21% (23% among films), against a bar of 11% and 64% for predicting no change", "least_change_taken_as_resolved": "26%"}, "refractive index": {"bar": "missed, with an error in a change of 4.1% among films, against a bar of 3.5% and 19% for predicting no change", "least_change_taken_as_resolved": "7%"}, "dielectric constant κ": {"bar": "missed, with an error in a change of 37% (45% among films), against a bar of 15% and 90% for predicting no change", "least_change_taken_as_resolved": "57%"}, "Tauc gap": {"bar": "missed, with an error in a change of 23%, against a bar of 9% and 39% for predicting no change", "least_change_taken_as_resolved": "26%"}, "mean bond length": {"bar": "missed, with an error in a change of 2.7% among films, against a bar of 2% and 22% for predicting no change", "least_change_taken_as_resolved": "4%"}, "mean coordination number": {"bar": "missed, with an error in a change of 13% (15% among films), against a bar of 10% and 69% for predicting no change", "least_change_taken_as_resolved": "17%"}}}, "atoms_in_the_cell": {"Al": 12, "Hf": 17, "La": 4, "N": 14, "O": 46, "Y": 6}, "density_g_per_cm3": 7.036, "youngs_modulus_gpa": 130.917, "mean_coordination": 5.487, "mean_bond_length_angstrom": 2.136, "formation_energy_ev_per_atom": -3.102, "bulk_modulus_gpa": 125.743, "shear_modulus_gpa": 49.348, "failures": [], "structure_from_the_learned_potential": {"cubic_cell_side_angstrom": 10.841, "positions_angstrom": {"Al": [[0.364, 8.33, 3.774], [0.89, 5.419, 8.421], [0.647, 2.875, 2.806], [2.154, 9.002, 1.412], [9.94, 2.243, 5.411], [8.667, 10.171, 9.5], [6.911, 6.473, 2.578], [1.375, 6.035, 2.826], [6.347, 3.072, 2.466], [1.208, 3.022, 10.562], [10.762, 7.616, 0.007], [3.433, 2.725, 1.487]], "Hf": [[2.514, 7.917, 8.987], [6.843, 4.201, 10.229], [4.838, 5.9, 8.149], [8.465, 8.973, 1.296], [3.034, 0.621, 9.625], [4.455, 4.623, 4.364], [2.041, 0.458, 3.82], [7.7, 1.223, 0.778], [5.907, 8.786, 9.282], [6.905, 3.489, 6.138], [7.522, 10.671, 6.33], [5.311, 1.03, 4.336], [9.599, 10.653, 3.845], [10.676, 0.422, 0.44], [9.698, 5.499, 5.337], [8.672, 6.612, 8.903], [2.036, 6.632, 6.104]], "La": [[2.407, 2.83, 6.56], [9.462, 4.981, 1.438], [0.472, 10.301, 7.146], [6.821, 7.486, 5.57]], "N": [[6.218, 1.241, 2.531], [6.255, 1.556, 6.22], [10.08, 9.434, 10.57], [5.411, 4.958, 6.314], [9.084, 1.228, 10.141], [0.088, 1.628, 3.999], [2.637, 5.973, 8.075], [4.34, 7.397, 9.734], [1.166, 1.277, 9.911], [3.5, 7.849, 5.541], [3.903, 10.503, 3.627], [7.16, 10.076, 0.001], [8.969, 3.721, 5.806], [9.069, 0.176, 1.936]], "O": [[7.271, 3.233, 8.25], [7.991, 8.5, 8.844], [6.855, 8.22, 2.305], [4.679, 10.274, 9.96], [5.516, 7.808, 7.439], [8.367, 6.004, 3.59], [0.609, 3.879, 9.162], [8.656, 1.046, 5.137], [3.692, 1.24, 0.626], [6.231, 2.266, 10.521], [0.341, 5.255, 6.749], [8.851, 4.653, 9.869], [4.735, 3.754, 2.093], [6.106, 10.255, 7.85], [0.061, 1.948, 6.885], [9.792, 8.666, 2.866], [1.35, 10.511, 1.854], [2.37, 0.494, 5.891], [10.82, 6.672, 9.29], [0.482, 6.4, 1.304], [6.81, 6.002, 8.996], [3.858, 8.685, 1.385], [8.686, 6.472, 6.776], [0.513, 6.747, 4.509], [2.682, 4.822, 5.299], [0.576, 9.85, 4.611], [0.351, 4.555, 3.246], [1.139, 8.104, 7.238], [6.406, 3.63, 4.116], [4.892, 4.558, 9.716], [7.744, 3.309, 1.388], [8.967, 7.135, 0.298], [5.976, 9.837, 5.182], [8.625, 9.326, 5.248], [6.477, 5.601, 1.073], [2.685, 9.864, 8.32], [8.94, 10.815, 7.823], [3.742, 1.866, 8.298], [2.594, 3.858, 0.422], [4.012, 2.578, 4.749], [0.069, 2.83, 1.114], [1.624, 8.289, 10.739], [3.144, 5.821, 2.776], [5.579, 6.356, 3.743], [2.304, 2.27, 2.749], [1.795, 8.022, 2.83]], "Y": [[5.869, 1.481, 8.543], [4.144, 5.675, 0.631], [4.069, 9.757, 6.389], [9.544, 2.716, 8.544], [5.061, 10.488, 1.317], [4.065, 8.02, 3.46]]}}, "structure_relaxed_by_dft": {"cubic_cell_side_angstrom": 10.828, "positions_angstrom": {"Al": [[0.381, 8.331, 3.783], [0.865, 5.404, 8.397], [0.656, 2.886, 2.796], [2.162, 8.976, 1.421], [9.938, 2.262, 5.382], [8.665, 10.153, 9.515], [6.886, 6.472, 2.56], [1.367, 6.036, 2.819], [6.336, 3.056, 2.473], [1.211, 3.026, 10.541], [10.74, 7.611, 0.009], [3.446, 2.728, 1.467]], "Hf": [[2.436, 7.89, 8.956], [6.822, 4.214, 10.209], [4.81, 5.912, 8.122], [8.456, 8.957, 1.316], [3.03, 0.602, 9.636], [4.416, 4.587, 4.328], [2.079, 0.505, 3.839], [7.691, 1.232, 0.789], [5.911, 8.767, 9.262], [6.901, 3.508, 6.139], [7.541, 10.641, 6.341], [5.325, 1.029, 4.351], [9.614, 10.648, 3.844], [10.682, 0.426, 0.466], [9.679, 5.517, 5.302], [8.655, 6.608, 8.867], [2.029, 6.596, 6.078]], "La": [[2.396, 2.848, 6.606], [9.452, 4.97, 1.426], [0.47, 10.302, 7.102], [6.795, 7.475, 5.532]], "N": [[6.227, 1.221, 2.534], [6.267, 1.556, 6.229], [10.074, 9.418, 10.579], [5.375, 4.952, 6.285], [9.081, 1.227, 10.148], [0.092, 1.624, 3.968], [2.616, 5.921, 8.043], [4.288, 7.408, 9.671], [1.158, 1.28, 9.888], [3.527, 7.806, 5.565], [3.912, 10.468, 3.636], [7.148, 10.06, 0.013], [8.939, 3.731, 5.711], [9.062, 0.166, 1.941]], "O": [[7.263, 3.256, 8.242], [8.01, 8.503, 8.831], [6.839, 8.229, 2.348], [4.685, 10.259, 9.936], [5.55, 7.805, 7.419], [8.344, 6.002, 3.564], [0.595, 3.874, 9.148], [8.693, 1.023, 5.18], [3.707, 1.227, 0.636], [6.225, 2.276, 10.511], [0.308, 5.248, 6.731], [8.835, 4.672, 9.855], [4.738, 3.748, 2.096], [6.116, 10.241, 7.845], [0.071, 1.985, 6.856], [9.8, 8.663, 2.866], [1.376, 10.496, 1.862], [2.368, 0.49, 5.917], [10.822, 6.687, 9.268], [0.484, 6.392, 1.291], [6.789, 6.032, 8.995], [3.867, 8.63, 1.384], [8.639, 6.459, 6.752], [0.514, 6.736, 4.496], [2.646, 4.789, 5.276], [0.618, 9.858, 4.59], [0.331, 4.561, 3.243], [1.117, 8.088, 7.195], [6.342, 3.568, 4.135], [4.878, 4.577, 9.698], [7.72, 3.327, 1.397], [8.949, 7.136, 0.309], [5.983, 9.828, 5.192], [8.654, 9.299, 5.267], [6.452, 5.628, 1.047], [2.65, 9.836, 8.327], [8.938, 10.824, 7.848], [3.736, 1.842, 8.302], [2.597, 3.864, 0.41], [3.952, 2.518, 4.74], [0.072, 2.833, 1.108], [1.622, 8.279, 10.739], [3.133, 5.79, 2.788], [5.56, 6.315, 3.716], [2.306, 2.288, 2.72], [1.802, 7.992, 2.834]], "Y": [[5.867, 1.481, 8.536], [4.12, 5.704, 0.618], [4.069, 9.735, 6.403], [9.537, 2.688, 8.544], [5.077, 10.441, 1.317], [4.068, 8.008, 3.469]]}}, "run_times": ["melt and quench on the learned potential PET-MAD-S 1.6 (with VASP's single points, to correct its pressure), 6 runs (99 to 101 atoms): 4,751 to 6,464 s each on 4 vCPUs (AMD EPYC, Intel Xeon).", "r²SCAN+rVV10 relaxation in VASP, 6 runs (99 to 101 atoms): 251 to 2,061 s each on 16 vCPUs (AMD EPYC).", "r²SCAN response to a field in VASP, 4 runs (99 to 101 atoms): 1,071 to 5,526 s each on 16 vCPUs (AMD EPYC).", "r²SCAN+rVV10 force constants in VASP, 4 runs (99 to 101 atoms): 692 to 1,296 s each on 16 vCPUs (AMD EPYC, Intel Xeon).", "r²SCAN+rVV10 elastic constants in VASP, 6 runs (99 to 101 atoms): 993 to 2,431 s each on 16 vCPUs (AMD EPYC, Intel Xeon).", "HSE06 levels in VASP, 4 runs (99 to 101 atoms): 151 to 395 s each on 16 vCPUs (AMD EPYC, Intel Xeon).", "r²SCAN optical spectrum in VASP, 4 runs (99 to 101 atoms): 723 to 1,017 s each on 16 vCPUs (AMD EPYC, Intel Xeon)."]}